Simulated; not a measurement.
{"formula": "Sr2ZnTe2F2", "space_group": "P-4m2", "property": "Seebeck coefficient against doping and temperature", "of": {"carriers": "electrons"}, "method": {"name": "Boltzmann equation at a constant relaxation time, on HSE06's bands with spin–orbit coupling, as our own script fitted them to its levels and r²SCAN's", "program": "The DFT code and BoltzTraP2 26.3.1", "known_error": "In our only tests with gaps over 1 eV in r²SCAN, on three oxides and TiCoSb, whose gaps reach 2.2 eV, it fell short of all 14 measured coefficients, typically by a third. Our checks add no k-points between the lines that a note describes, so a value can occasionally be off by several times what they show, above all where many bands cross near an edge, as in a supercell."}, "notes": ["Each mass is that of one parabolic band with as many electrons and the same conductivity or Seebeck coefficient.", "The values without an axis are for grains of all orientations side by side.", "While one sign of carrier conducts, the coefficient depends on how the relaxation time changes with energy, and not on its length. The second set of values has scattering in proportion to the density of states, which in doped crystals missed measurements by more, nearly always falling short, and sometimes had the wrong sign.", "Doping only moves the Fermi level in the static crystal's bands, which is crude at 10²¹ per cm³. Phonon drag and polarons are left out, and whether the crystal can be so doped or so heated isn't calculated.", "The remaining notes are on the crystal's structure and ground state.", "The gap in r²SCAN is typically 20 to 30% too narrow, by our tests.", "With spin–orbit coupling a gap in r²SCAN is usually too narrow, so it needn't be nearer the real one than the gap without."], "structure": {"cell": {"a": 4.24, "c": 9.348}, "sites": [["Sr", "2g", 0, 0.5, 0.3569], ["Zn", "1a", 0, 0, 0], ["Te", "2g", 0, 0.5, 0.8273], ["F", "1c", 0.5, 0.5, 0.5], ["F", "1d", 0, 0, 0.5]], "relaxed_in": "r²SCAN", "starting_structure": "a calculated one from the Open Quantum Materials Database"}, "values": {"net_doping_per_cm3": [1e+18, 1e+19, 1e+20, 1e+21], "seebeck_coefficient_microvolt_per_K": {"300 K": [-326, -147, -50, -65], "600 K": [-430, -241, -116, -108], "900 K": [-528, -337, -195, -137]}, "seebeck_coefficient_with_scattering_by_density_of_states_microvolt_per_K": {"300 K": [-277, -101, -11, 35], "600 K": [-361, -172, -30, 42], "900 K": [-424, -230, -66, 25]}, "seebeck_coefficient_by_axis_microvolt_per_K": {"a": {"300 K": [-326, -147, -51, -71], "600 K": [-431, -242, -121, -115], "900 K": [-534, -343, -204, -144]}, "c": {"300 K": [-327, -148, -46, -13], "600 K": [-426, -236, -93, -28], "900 K": [-497, -303, -141, -47]}}, "conductivity_over_relaxation_time_1e18_per_ohm_m_s": {"300 K": [0.1, 0.99, 7.6, 45], "600 K": [0.091, 0.88, 7.1, 43], "900 K": [0.075, 0.74, 6.2, 40]}, "conductivity_over_relaxation_time_by_axis_1e18_per_ohm_m_s": {"a": {"300 K": [0.13, 1.2, 9.3, 61], "600 K": [0.11, 1.1, 8.8, 59], "900 K": [0.094, 0.92, 7.9, 56]}, "c": {"300 K": [0.056, 0.54, 4.1, 12], "600 K": [0.05, 0.48, 3.7, 11], "900 K": [0.038, 0.37, 2.8, 9.3]}}, "fermi_level_above_the_conduction_band_bottom_eV": {"300 K": [-0.03, 0.05, 0.23, 0.48], "600 K": [-0.13, 0.01, 0.21, 0.46], "900 K": [-0.26, -0.07, 0.15, 0.42]}, "conductivity_mass_in_electron_masses": {"300 K": [0.27, 0.29, 0.37, 0.63], "600 K": [0.31, 0.32, 0.4, 0.66], "900 K": [0.37, 0.38, 0.45, 0.7]}, "seebeck_mass_in_electron_masses": {"300 K": [0.27, 0.28, 0.36, 2.2], "600 K": [0.3, 0.32, 0.46, 2.0], "900 K": [0.43, 0.45, 0.66, 1.8]}, "highest_power_factor_over_relaxation_time_1e10_W_per_m_K2_s": {"300 K": 19, "600 K": 49, "900 K": 76}, "doping_at_that_power_factor_per_cm3": {"300 K": 1e+21, "600 K": 1e+21, "900 K": 1e+21}, "seebeck_coefficient_at_that_power_factor_microvolt_per_K": {"300 K": -65, "600 K": -108, "900 K": -137}, "with_a_coefficient_of_at_least_100_microvolt_per_K": {"highest_power_factor_over_relaxation_time_1e10_W_per_m_K2_s": {"300 K": 2.2}, "doping_at_that_power_factor_per_cm3": {"300 K": 1e+19}, "seebeck_coefficient_at_that_power_factor_microvolt_per_K": {"300 K": -130}}, "gap_of_these_bands_eV": 2.43}, "ground_state": {"method": "r²SCAN", "program": "dft", "energy_above_hull_meV_per_atom": 26, "magnetic_order": "none"}, "notes_on_the_results": {"notes": ["The bands are r²SCAN's, corrected by a fit to HSE06's own levels at 44 k-points. Near the edges the fit misses a point that is left out of it by about 1 meV, on average.", "The bands have a gap of 2.43 eV, against a gap of 2.07 eV in r²SCAN with spin–orbit coupling.", "Within 0.3 eV of their bottom, the conduction bands have minima at Γ (one valley).", "The sums count the calculated bands' states within 1.2 eV of the band edges, with BoltzTraP2's limit on the Fermi function's argument (fd._FD_XMAX) set to 60. For the second set, our script finds the mean squared velocity at each energy in bins of 0.005 meV, on up to eight randomly shifted k-meshes.", "BoltzTraP2 interpolated the bands from 824 k-points that symmetry leaves distinct, and misses further points near the edges by about 1 meV. The crystal's lattice planes lie up to 9.3 Å apart, so each k-point near a band edge was put on a line of 16 across the zone, at right angles to those planes. As a check, the sums were repeated with lines of half as many, and with a Fourier series that is smoother from one line to the next, each time with other random shifts. That changes the given tables of Seebeck coefficients and conductivities by 1% or less, with a coefficient's size taken as at least 86 μV/K and at most 500.", "The highest power factor is sought among the dopings of 10¹⁷ to 10²¹ per cm³ that give the coefficient the carriers' own sign, and leave the Fermi level within 0.5 eV of the gap. At 300, 600 and 900 K it is still rising at one of those limits. At 300 K its coefficient is under 100 μV/K in size, so the carriers' own conduction of heat would leave a poor thermoelectric."]}, "run_times": {"this_property": ["r²SCAN+SOC single point with band energies, 4 runs (7 atoms, 64 k-points): from 16 s (bands at 40 k-points) to 35 s (bands at 106 k-points) on 16 vCPUs (Intel Xeon), summing to 1.9 min.", "r²SCAN+SOC single point with band energies (7 atoms, 64 k-points, bands at 10 k-points): 24 s on 4 vCPUs (Intel Xeon).", "Gaussian-process model of a hybrid's correction to the bands, 3 runs: 1 to 2 s each on 4 vCPUs (AMD EPYC), summing to 5 s.", "HSE06+SOC single point with band energies, 2 runs (7 atoms, 36 k-points, light settings): 1.9 min (bands at 15 k-points) and 2.0 min (bands at 19 k-points) on 16 vCPUs (Intel Xeon).", "r²SCAN+SOC single point with band energies, 3 runs (7 atoms, 64 k-points, bands at 179 k-points): 38 to 40 s each on 16 vCPUs (Intel Xeon), summing to 1.9 min.", "BoltzTraP2, band interpolation and Boltzmann transport, 3 runs (7 atoms, 12 bands): from 22 s (824 irreducible k-points) to 31 s (436 irreducible k-points) on 4 vCPUs (AMD EPYC), summing to 80 s.", "BoltzTraP2, band interpolation and search for valleys (7 atoms, 12 bands, 293 irreducible k-points): 4 s on 4 vCPUs (AMD EPYC).", "Together these used 2.2 vCPU-hours."]}}